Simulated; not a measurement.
{"formula": "CoNiB2", "space_group": "Amm2", "property": "relaxed structure and formation energy", "method": {"name": "r²SCAN", "program": "dft", "known_error": "On magnetic metals in our tests, it missed measured formation enthalpies by 0.08 eV per atom and volumes by 2% on average. Its competing phases and elements may have used any of our builds. Put on one zero, their energies agreed within 0.13 meV per atom in nine of ten, but about one magnetic run in fifty ended in another state."}, "notes": ["A learned potential took the relaxation's first steps, and DFT finished it. No distortion of lower symmetry was looked for, except any that an order of spins or orbitals brings, so the crystal may be unstable against one.", "The hull is built from a list of measured and predicted phases of these elements, in the same method. Most of those were relaxed by a learned potential and then loosely by DFT, which in a few left the potential's cell as it was.", "In our tests the cohesive energies of 22 transition metals missed by 0.4 eV per atom on average, and a compound carries its elements' errors in proportion.", "The states at the Fermi level are averaged over about 0.1 eV.", "A label such as B1 counts that element's sites, in the structure's order.", "Our list of phases has no other structure of this formula, so none was compared.", "r²SCAN puts the magnetic metals Cr, Fe and Co too low in energy beside many of their compounds, so one that has been made can seem unstable, most of all where that element is among its competing phases. In our tests, the formation energies of CoSb, Co₂P, Zr₂Co, HfCo₂, FeGe, FeSi and Cr₃Si lay about 0.1 to 0.2 eV per atom above measured ones, but those of Pt's alloys with Cr or Fe (CrPt₃, FePt, FePt₃ and Fe₃Pt) lay about as far below.", "r²SCAN can give a metal moments that are too large, or that the real one lacks, and can choose the wrong order."], "values": {"formation_energy_eV_per_atom": -0.254, "energy_above_hull_meV_per_atom": 18, "cohesive_energy_eV_per_atom": 5.69, "band_gap_eV": 0.0, "states_at_fermi_level_per_eV_per_atom": 0.28, "unenhanced_sommerfeld_coefficient_mJ_per_K2_per_mol_of_atoms": 0.65, "density_g_per_cm3": 7.41, "volume_Å3_per_atom": 7.8, "magnetic_order": "antiferromagnetic", "kind_of_order_is_decided_in_this_method": true, "net_moment_μB_per_formula_unit": 0.0, "dimensions_of_bonding": 3, "is_polar": true, "nearest_neighbours_Å": {"B–B": 1.8, "Ni–B": 2.05, "Co–B": 2.08}, "neighbours": {"Co": "7 B (1 at 2.08, 2 at 2.10 and 4 at 2.14 Å) and 6 Ni (2 at 2.55 and 4 at 2.59 Å)", "Ni": "7 B (1 at 2.05, 2 at 2.13 and 4 at 2.15 Å) and 6 Co (2 at 2.55 and 4 at 2.59 Å)", "B1": "2 B at 1.80 Å (112° apart), 3 Co (1 at 2.08 and 2 at 2.10 Å) and 4 Ni at 2.15 Å", "B2": "2 B at 1.80 Å (112° apart), 3 Ni (1 at 2.05 and 2 at 2.13 Å) and 4 Co at 2.14 Å"}, "shortest_distances_of_other_pairs_Å": {"Co–Co": 2.91, "Ni–Ni": 2.91}, "lowest_mixture_of_other_formulas": [{"formula": "Co2NiB3", "space_group": "P2_1/m", "share_of_atoms": 0.75, "formation_energy_eV_per_atom": -0.28, "structure_is_from": "our own calculations"}, {"formula": "Ni4B3", "space_group": "Pnma", "share_of_atoms": 0.219, "formation_energy_eV_per_atom": -0.283, "structure_is_from": "the Materials Project"}, {"formula": "B", "share_of_atoms": 0.031}], "energy_above_that_mixture_meV_per_atom": 18}, "structure": {"cell": {"a": 2.976, "b": 2.909, "c": 7.207}, "sites": [["Co", "2a", 0, 0, 0], ["Ni", "2b", 0.5, 0, 0.2866], ["B", "2a", 0, 0, 0.7109], ["B", "2b", 0.5, 0, 0.5708]], "relaxed_in": "r²SCAN", "before_relaxation": {"source": "a calculated one from the Open Quantum Materials Database", "space_group": "Amm2", "cell": {"a": 2.988, "b": 2.918, "c": 7.281}, "sites": [["Co", "2a", 0, 0, 0], ["Ni", "2b", 0.5, 0, 0.2882], ["B", "2a", 0, 0, 0.7117], ["B", "2b", 0.5, 0, 0.5717]]}}, "notes_on_the_results": {"notes": ["The formation energy is relative to ferromagnetic fcc Co (lower in r²SCAN than its usual form), ferromagnetic fcc Ni and α-rhombohedral B.", "The relaxed crystal is itself among the listed phases, one from OQMD.", "Its electrons could fill whole bands, but these overlap the next by at least 0.72 eV."]}, "run_times": {"relaxation_and_ground_state": ["The learned potential PET-OMat, first guess at the structure, which DFT may not use (4 atoms): 8 s on 4 vCPUs (AMD EPYC).", "r²SCAN single point, 8 runs: from 8 s (4 atoms, 1,440 k-points, light settings) to 42 s (8 atoms, 800 k-points, spin-polarised, light settings) on 4 vCPUs (AMD EPYC), summing to 2.5 min.", "r²SCAN single point, 3 runs (8 atoms, spin-polarised): from 11 s (720 k-points, light settings) to 29 s (3,645 k-points) on 16 vCPUs (AMD EPYC), summing to 54 s.", "r²SCAN relaxation, 2 runs (4 atoms, 1,200 k-points): 17 s (5 steps) and 21 s (6 steps) on 4 vCPUs (AMD EPYC).", "r²SCAN relaxation, 3 runs: from 18 s (8 atoms, 640 k-points, spin-polarised, 6 steps) to 22 s (4 atoms, 6,600 k-points, 7 steps) on 16 vCPUs (AMD EPYC), summing to 59 s.", "r²SCAN single point with band energies (8 atoms, 3,645 k-points, bands at 524 k-points, spin-polarised): 38 s on 16 vCPUs (AMD EPYC).", "Together these used 53 vCPU-minutes."]}}